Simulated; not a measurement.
{"formula": "Ba2ThPuS6", "space_group": "P2_1/c", "property": "relaxed structure and formation energy", "method": {"name": "r²SCAN+rVV10", "program": "dft", "known_error": "On compounds of Pa to Cm in our tests, with or without rVV10, it missed over 50 measured formation enthalpies by 0.07 to 0.08 eV per atom and 147 volumes by 2.2% on average."}, "notes": ["A learned potential took the relaxation's first steps, and DFT finished it. No distortion of lower symmetry was looked for, except any that an order of spins or orbitals brings, so the crystal may be unstable against one.", "The values with spin–orbit coupling rest on a further run, with no atom moved and the spins started along c. All the others leave it out. With Pa to Cm we haven't tested the coupling's effect on the formation energy against measurement, and it can differ much between functionals and between programs.", "The hull is built from a list of measured and predicted phases of these elements, in the same method. Most of those were relaxed by a learned potential and then loosely by DFT, which in a few left the potential's cell as it was.", "In our tests the cohesive energies of Th to Cm missed by up to 1 eV per atom.", "The density takes Pu's mass number as 244.", "A label such as S1 counts that element's sites, in the structure's order.", "The formation energy is relative to bcc Ba, fcc Th, distorted δ-Pu (not its usual form, antiferromagnetic in r²SCAN+rVV10, unlike the real metal) and orthorhombic S₈.", "Our list of phases has no other structure of this formula, so none was compared.", "A partly filled 5f shell has several states in r²SCAN, and a calculation can end in one that is up to 0.1 eV per atom above the lowest, with another gap and another ranking of the magnetic orders.", "The moments on plutonium are the spins alone, without the orbital moment, which opposes the spin and is usually as large or larger. The real moments on plutonium, and their order, may be quite different, or they may vanish.", "Thorium and plutonium have no stable isotopes, so this crystal is radioactive.", "r²SCAN+rVV10 can choose the wrong magnetic order, or give one to a crystal that really has none."], "caution": "Some of these results are doubtful; see the notes after them.", "structure": {"cell": {"a": 7.207, "b": 7.599, "c": 12.652, "beta": 124.46}, "sites": [["Ba", "4e", 0.2702, 0.0658, 0.7508], ["Th", "2a", 0, 0, 0], ["Pu", "2d", 0.5, 0, 0.5], ["S", "4e", 0.1597, 0.0295, 0.2543], ["S", "4e", 0.2539, 0.6979, 0.0513], ["S", "4e", 0.3562, 0.203, 0.0476]], "relaxed_in": "r²SCAN+rVV10", "before_relaxation": {"source": "a calculated one from the Alexandria database", "space_group": "P2_1/c", "cell": {"a": 7.308, "b": 7.595, "c": 12.765, "beta": 124.71}, "sites": [["Ba", "4e", 0.2684, 0.0616, 0.7504], ["Th", "2a", 0, 0, 0], ["Pu", "2d", 0.5, 0, 0.5], ["S", "4e", 0.1628, 0.0259, 0.2544], ["S", "4e", 0.2563, 0.7011, 0.0489], ["S", "4e", 0.3507, 0.2078, 0.0488]]}}, "values": {"formation_energy_eV_per_atom": -2.239, "energy_above_hull_meV_per_atom": 34, "cohesive_energy_eV_per_atom": 5.54, "band_gap_eV": 0.85, "gap_is_direct": false, "least_direct_gap_eV": 0.9, "density_g_per_cm3": 5.48, "volume_Å3_per_atom": 28.56, "magnetic_order": "ferromagnetic", "kind_of_order_is_decided_in_this_method": false, "net_moment_μB_per_formula_unit": 4.0, "formation_energy_with_spin_orbit_eV_per_atom": -2.25, "band_gap_with_spin_orbit_eV": 0.77, "dimensions_of_bonding": 3, "is_polar": false, "nearest_neighbours_Å": {"Pu–S": 2.66, "Th–S": 2.75, "Ba–S": 3.15}, "neighbours": {"Ba": "8 S at 3.15 to 3.68 Å [1 more S at 4.21 Å]", "Th": "6 S (4 at 2.75 and 2 at 2.77 Å) [ThS₆ octahedron]", "Pu": "6 S (2 at 2.66, 2 at 2.67 and 2 at 2.69 Å) [PuS₆ octahedron]", "S1": "1 Pu at 2.66 Å, 1 Th at 2.75 Å and 2 Ba at 3.15 and 3.18 Å", "S2": "1 Pu at 2.67 Å, 1 Th at 2.77 Å and 3 Ba (1 at 3.17, 1 at 3.40 and 1 at 3.68 Å)", "S3": "1 Pu at 2.69 Å, 1 Th at 2.75 Å and 3 Ba (1 at 3.19, 1 at 3.45 and 1 at 3.60 Å)"}, "lowest_mixture_of_other_formulas": [{"formula": "BaTh2S5", "space_group": "P2_1/c", "share_of_atoms": 0.4, "formation_energy_eV_per_atom": -2.423, "structure_is_from": "the Materials Project"}, {"formula": "Ba4PuS6", "space_group": "R-3c", "share_of_atoms": 0.314, "formation_energy_eV_per_atom": -2.31, "structure_is_by_analogy": true}, {"formula": "BaPu2S5", "space_group": "P2_1/c", "share_of_atoms": 0.286, "formation_energy_eV_per_atom": -2.024, "structure_is_by_analogy": true}], "energy_above_that_mixture_meV_per_atom": 34}, "notes_on_the_results": {"notes": ["A run with spin–orbit coupling can settle in several states, so it was started both afresh and from the saved density of a run without the coupling. The two ended 1 meV per Pu atom apart, which is too close to rank. The values with the coupling are those of the start from the density, and the fresh start had a gap of 0.95 eV. These starts can't rule out a still lower state. Each run that read the density was on the DFT code, and its time includes a repeat of the run that saved it.", "Through its 8 S, Ba shares faces with 1 Th and 1 Pu, edges with 4 Ba, 2 Th and 2 Pu, and corners with 6 Ba, 1 Th and 1 Pu. Through its 6 S, Th shares faces with 2 Ba, edges with 4 Ba, and corners with 2 Ba and 6 Pu. Through its 6 S, Pu shares faces with 2 Ba, edges with 4 Ba, and corners with 2 Ba and 6 Th.", "The magnetic order is undecided, since the lowest states are too close to rank with confidence. The spins lie 7.2 Å or more apart and hardly couple, so they would be paramagnetic at all but the lowest temperatures.", "The gap depends on the order: in r²SCAN+rVV10 and on the same k-points, another state, with opposed spins and no net moment, has a gap that is 0.06 eV wider.", "The band gap is indirect, from Γ to the zone-boundary point k = (0.5, 0, 0). Both edges of the gap belong to the majority spin. The least direct gap within one spin lies at the zone-boundary point k = (0.5, 0, 0). r²SCAN puts the filled 5f levels of plutonium too high and the empty ones too low, so the real gap may be much wider than r²SCAN's. Here k is in the reciprocal axes of the conventional cell."]}, "run_times": {"relaxation_and_ground_state": ["The learned potential PET-OMat, first guess at the structure, which DFT may not use (20 atoms): 9 s on 4 vCPUs (AMD EPYC).", "r²SCAN+rVV10 single point, 13 runs (spin-polarised): from 22 s (20 atoms, 24 k-points, light settings) to 9.1 min (40 atoms, 36 k-points) on 16 vCPUs, summing to 24 min.", "r²SCAN+rVV10 relaxation (20 atoms, 36 k-points, spin-polarised, 6 steps): 5.2 min on 16 vCPUs (Intel Xeon).", "r²SCAN+rVV10 single point with band energies, 4 runs (20 atoms, spin-polarised): from 1.8 min (24 k-points, bands at 15 k-points) to 4.0 min (72 k-points, bands at 98 k-points) on 16 vCPUs (Intel Xeon), summing to 11 min.", "r²SCAN+rVV10+SOC single point with band energies, 3 runs (20 atoms, 24 k-points): from 10 min (bands at 15 k-points) to 52 min (with a search for the band edges over many further k-points) on 16 vCPUs (Intel Xeon), summing to 77 min.", "Together these used 31 vCPU-hours."]}}